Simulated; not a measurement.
{"formula": "Ca2RhZn3", "space_group": "P6_3/mmc", "property": "optical response and colour of a metal", "method": {"name": "r²SCAN", "program": "dft", "known_error": "In our tests on 21 metals, its reflectance near 633 nm missed the measured one by 4 percentage points in the median, but by 19 to 28 in copper, TiN and AuAl₂, and in an earlier test by 38 in VN."}, "notes": ["The spectrum is that of independent particles, without local fields or spin–orbit coupling. The free electrons' damping isn't calculated, but taken as 0.1 eV. The transitions between bands are smeared by 0.1 eV, and their lifetimes, which would smooth peaks and dips, are left out.", "A reflectance is a flat surface's at normal incidence, and the colour is that of its mirror reflection in daylight. They and ε are means over polarisations. The film is free-standing and has that mean ε, and the sunlight is AM1.5G. The sphere is far smaller than the wavelength, and a value for a range is a mean over photon energy. The dip is the lowest clear local minimum from 390 to 750 nm, and its place is only rough.", "The lowest plasmon is taken as the first energy at which ε₁ rises through zero with an ε₂ under 2, or under 5 if that zero is sharp. The strongest peak of energy loss can lie far higher. Over 8 eV ε₁ often grazes zero, so the plasmon can be many eV wide, and another zero could have counted. Its energy hasn't been tested against measurement."], "caution": "The crystal's structure or ground state is in some doubt; see the notes after the results.", "values": {"unscreened_plasma_energy_of_free_electrons_eV": 4.16, "least_unscreened_plasma_energy_over_polarisations_eV": 3.86, "polarisation_of_plasmon_and_onset": "across c", "lowest_plasmon_eV": 11.46, "interband_onset_eV": null, "reflectance_percent": {"450 nm": 56, "550 nm": 60, "633 nm": 61, "650 nm": 62}, "permittivity_at_633_nm": {"ε1": -6.6, "ε2": 15}, "dip_in_reflectance": {"wavelength_nm": 460, "reflectance_percent": 56}, "interband_ε2": {"0.5 eV": 66, "0.75 eV": 42, "1 eV": 40, "1.25 eV": 29, "1.5 eV": 20, "2 eV": 15, "3 eV": 9.2, "5 eV": 3.9}, "plasmonic_quality_−ε1/ε2_at_633_nm": 0.44, "colour_CIELAB": {"L*": 82, "a*": -1, "b*": 2, "C*": 2}, "sunlight_absorbed_by_an_opaque_piece_percent": 35, "daylight_through_a_10_nm_film_percent": 28, "width_of_hyperbolic_range_eV": 0.0, "absorption_of_a_small_sphere_in_water_um2_per_um3": {"400 to 700 nm": 20, "700 to 1350 nm": 5.0}, "mean_interband_ε2_from_800_to_2500_nm": 37}, "structure": {"cell": {"a": 5.373, "c": 8.957}, "sites": [["Ca", "4f", "1/3", "2/3", 0.0543], ["Rh", "2a", 0, 0, 0], ["Zn", "6h", 0.8384, 0.6768, 0.25]], "relaxed_in": "r²SCAN", "starting_structure": "a guess, made by putting other elements into another crystal's structure, and relaxing or resizing it with learned potentials"}, "ground_state": {"method": "r²SCAN", "program": "dft", "energy_above_hull_meV_per_atom": 0, "magnetic_order": "none"}, "notes_on_the_results": {"notes": ["The free electrons' plasma energy is 4.16 eV (4.3 across c and 3.9 along c). The plasmon is given for light polarised across c, where the crystal conducts best. With the transitions between bands, the lowest plasmon lies at 11.46 eV, where that polarisation's ε₁ rises through zero and ε₂, with the free electrons' part, is 0.91. By axis, the lowest plasmons are: none under 8 eV across c and 4.92 eV along c.", "For light polarised across c, the ε₂ of the transitions between bands is already over 1 at 0.3 eV, the lowest energy that is looked at, so no onset is given. A clear window, in which it stays under 1 just above the plasmon, is looked for only where the plasmon lies under 5 eV.", "At 633 nm, by axis, ε is −3.6 + 17i across c and −13 + 11i along c. Depending on the polarisation, it reflects 56% across c and 72% along c, a contrast of 17 points by the unrounded values.", "Between 0.5 and 5 eV, a small sphere of it in water absorbs with its most prominent peak at 4.36 eV, where its cross-section for each volume is 100 μm² per μm³ and ε is −1.8 + 3.8i for the polarisation that absorbs most. The sphere's plasmon needs ε₁ near −3.5 and a small ε₂.", "From 4.93 eV to 5.51 eV, ε₁ is negative for one polarisation and positive for another. But to count as hyperbolic it has to be larger in size than ε₂ in both, and no such range is 0.05 eV wide. Within that stretch it comes nearest at 5.33 eV, where ε is −0.89 + 4.4i across c and 0.99 + 4.6i along c.", "The remaining notes are on the crystal's structure and ground state.", "Learned potentials relaxed some other structures of this formula and put them higher, and DFT didn't calculate them, so one may still be lower."]}, "run_times": {"this_property": ["r²SCAN single point with independent-particle optics (12 atoms, 320 k-points, 172 bands, k·p interpolation between the k-points): 94 s on 4 vCPUs (AMD EPYC)."]}}